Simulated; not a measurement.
{"series": "Core levels after adsorption of F on metals with adsorbed O", "what_changes": "the metal, with its usual cover of O", "about": "These values are gathered from the members' own records, and the series may have further members that aren't given here. A pair of members is compared in the methods that have both. The methods disagree on it if two put it in opposite orders, each by more than any stated margin, and it's otherwise too close to tell if one is within that margin. Signs are counted likewise. A percentage is null where the mean size is within the margin. Agreement between methods doesn't show that they're right.", "quantities": [{"quantity": "F 1s binding energy from the Fermi level, in eV", "methods_and_checks": ["Plane-wave PAW DFT in VASP 6.6.1, as the difference of total energies with and without a core hole, corrected on a surface for the hole's periodic images. Each functional takes the same structure, which r²SCAN+rVV10 in our DFT code relaxed, mostly from a learned potential's proposal. Each element's binding energies are tied to one measured line, so the functionals' agreement on their size shows little, and it's their changes between members that test them. The runs have a frozen core, and on our test molecules r²SCAN's 2p shifts of Al, Si, P and S were on average 6 to 7% larger than all-electron PySCF's, by up to 0.6 eV, and some metals' were off by as large a share or more. A small shift whose initial- and final-state parts nearly cancel can be off by a larger one. A member with unlike atoms of an element gives the sort that its note names. Unless the quantity names an element, that atom can be of another element from one member to the next, as the one that binds comes first. Outside metals each face has its own zero, its vacuum level, so a change of binding energy between faces includes that of their potentials, and spectra wouldn't show it as it stands. Members can differ in their site and coverage, and their own records have the known errors."], "members": [{"member": "Mo(110), with half a layer of O in threefold hollows (2×1)", "note": "1s of F, bonded to 3 Mo of the surface; its sort is unchecked against measurements", "r²SCAN": 684.35, "RPBE": 684.31, "PBEsol": 684.45}, {"member": "Ru(0001), with a quarter layer of O in hcp hollows (2×2)", "note": "1s of F, bonded to Ru of the surface; its sort is unchecked against measurements", "r²SCAN": 681.98, "RPBE": 682.09, "PBEsol": 682.17}, {"member": "Ir(111), with a quarter layer of O in fcc hollows (2×2)", "note": "1s of F, bonded to Ir of the surface; its sort is unchecked against measurements", "r²SCAN": 681.8, "RPBE": 681.96, "PBEsol": 682.03}], "agreement": {"margin": 0.1, "all methods": {"on_each_member's_sign": {"agree": 3, "disagree": 0}, "on_each_pair's_order": {"agree": 3, "disagree": 0}}, "RPBE against r²SCAN": {"on_each_member's_sign": {"agree": 3, "disagree": 0}, "on_each_pair's_order": {"agree": 3, "disagree": 0}, "mean_difference": 0.0767, "mean_absolute_difference_as_percent_of_the_mean_size": 0.0, "mean_absolute_difference_in_changes_between_members_as_percent_of_their_mean_size": 7.8}, "PBEsol against r²SCAN": {"on_each_member's_sign": {"agree": 3, "disagree": 0}, "on_each_pair's_order": {"agree": 3, "disagree": 0}, "mean_difference": 0.173, "mean_absolute_difference_as_percent_of_the_mean_size": 0.0, "mean_absolute_difference_in_changes_between_members_as_percent_of_their_mean_size": 5.1}}}, {"quantity": "shift from the substrate's own line, of a surface atom that the species has changed, in eV", "methods_and_checks": ["Plane-wave PAW DFT in VASP 6.6.1, as the difference of total energies with and without a core hole, corrected on a surface for the hole's periodic images. Each functional takes the same structure, which r²SCAN+rVV10 in our DFT code relaxed, mostly from a learned potential's proposal. Each element's binding energies are tied to one measured line, so the functionals' agreement on their size shows little, and it's their changes between members that test them. The runs have a frozen core, and on our test molecules r²SCAN's 2p shifts of Al, Si, P and S were on average 6 to 7% larger than all-electron PySCF's, by up to 0.6 eV, and some metals' were off by as large a share or more. A small shift whose initial- and final-state parts nearly cancel can be off by a larger one. A member with unlike atoms of an element gives the sort that its note names. Unless the quantity names an element, that atom can be of another element from one member to the next, as the one that binds comes first. Outside metals each face has its own zero, its vacuum level, so a change of binding energy between faces includes that of their potentials, and spectra wouldn't show it as it stands. Members can differ in their site and coverage, and their own records have the known errors."], "members": [{"member": "Mo(110), with half a layer of O in threefold hollows (2×1)", "note": "3d5/2 of surface Mo bonded to O and 10 Mo, and to F of the species; its sort is unchecked against measurements", "r²SCAN": 0.24, "RPBE": 0.19, "PBEsol": 0.2}, {"member": "Ru(0001), with a quarter layer of O in hcp hollows (2×2)", "note": "3d5/2 of surface Ru bonded to 9 Ru, and to F of the species; its sort is unchecked against measurements", "r²SCAN": 0.03, "RPBE": 0.04, "PBEsol": 0.07}, {"member": "Ir(111), with a quarter layer of O in fcc hollows (2×2)", "note": "4f7/2 of surface Ir bonded to 9 Ir, and to F of the species; its sort is unchecked against measurements", "r²SCAN": 0.0, "RPBE": 0.01, "PBEsol": 0.02}], "agreement": {"margin": 0.1, "all methods": {"on_each_member's_sign": {"agree": 1, "disagree": 0, "too_close_to_tell": 2}, "on_each_pair's_order": {"agree": 2, "disagree": 0, "too_close_to_tell": 1}}, "RPBE against r²SCAN": {"on_each_member's_sign": {"agree": 1, "disagree": 0, "too_close_to_tell": 2}, "on_each_pair's_order": {"agree": 2, "disagree": 0, "too_close_to_tell": 1}, "mean_difference": -0.01, "mean_absolute_difference_as_percent_of_the_mean_size": null, "mean_absolute_difference_in_changes_between_members_as_percent_of_their_mean_size": 25.0}, "PBEsol against r²SCAN": {"on_each_member's_sign": {"agree": 1, "disagree": 0, "too_close_to_tell": 2}, "on_each_pair's_order": {"agree": 2, "disagree": 0, "too_close_to_tell": 1}, "mean_difference": 0.00667, "mean_absolute_difference_as_percent_of_the_mean_size": null, "mean_absolute_difference_in_changes_between_members_as_percent_of_their_mean_size": 33.3}}}]}